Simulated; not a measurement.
{"formula": "Sr4CaYCu4Ga2O14", "space_group": "C2", "property": "plasma frequency and Fermi velocity", "method": {"name": "r²SCAN", "program": "The DFT code and BoltzTraP2 26.3.1", "known_error": "In our tests on 28 metals, its plasma frequencies missed the measured ones by 13% in the median and were mostly too high, most of all in the magnets Fe and FeSn, at 1.7 and 2.6 times the measured."}, "notes": ["BoltzTraP2 interpolated the bands from 866 irreducible k-points. The sums over the Fermi surface are at 300 K, without spin–orbit coupling. The plasma frequency is Drude's, unscreened. All electrons are taken to have one mean free path λ, which isn't calculated. Correlations that make electrons heavier are left out.", "These are the figures of the magnetic order that is given, and can change much with that order.", "The remaining notes are on the crystal's structure and ground state.", "Without a U, r²SCAN can turn an insulating oxide or halide with moments into a metal.", "r²SCAN can give a metal moments that are too large, or that the real one lacks, and can choose the wrong order."], "caution": "Some of these results are doubtful; see the notes after them.", "values": {"plasma_frequency_eV": 2.24, "rms_fermi_velocity_1e5_m_per_s": 4.58, "resistivity_times_mean_free_path_1e-16_ohm_m2": 46.1, "lowest_plasma_frequency_eV": 0.2, "highest_plasma_frequency_eV": 2.75, "resistivity_times_mean_free_path_along_best_axis_1e-16_ohm_m2": 30.7, "resistivity_times_mean_free_path_along_worst_axis_1e-16_ohm_m2": null}, "structure": {"cell": {"a": 23.675, "b": 5.33, "c": 5.417, "beta": 103.24}, "sites": [["Sr", "4c", 0.1496, 0, 0.1378], ["Sr", "4c", 0.1514, 0.4999, 0.6653], ["Ca", "2a", 0, 0.0015, 0], ["Y", "2b", 0, 0.5015, 0.5], ["Cu", "4c", 0.0729, 0.0019, 0.5731], ["Cu", "4c", 0.0728, 0.502, 0.0739], ["Ga", "4c", 0.2499, 0.4565, 0.3202], ["O", "4c", 0.0635, 0.2546, 0.8113], ["O", "4c", 0.0635, 0.7465, 0.8082], ["O", "4c", 0.0661, 0.2569, 0.322], ["O", "4c", 0.0661, 0.7481, 0.3209], ["O", "4c", 0.1762, 0.0194, 0.7164], ["O", "4c", 0.1758, 0.5221, 0.1399], ["O", "4c", 0.2492, 0.1037, 0.3621]], "relaxed_in": "r²SCAN", "starting_structure": "a calculated one from the Materials Project"}, "ground_state": {"method": "r²SCAN", "program": "dft", "energy_above_hull_meV_per_atom": 5, "magnetic_order": "antiferromagnetic"}, "notes_on_the_results": {"notes": ["The plasma frequency is 2.75 eV along c, 2.73 along b and 0.20 normal to the bc plane, with a root mean square of 2.24. On their own k-mesh, these sums have 0.12 states per eV and atom at the Fermi level.", "The resistivity times λ is 30.7 × 10⁻¹⁶ Ω m² along c, 30.9 along b and 3600 normal to the bc plane, with a harmonic mean of 46.1. A product of over 999 isn't given as a value, since it is only rough, and the k-mesh's noise can make it far too low.", "A plasma frequency under 0.2 eV may be mostly the k-mesh's noise."]}, "run_times": {"this_property": ["r²SCAN single point with band energies, 7 runs (26 atoms, 320 k-points, spin-polarised): from 4.7 min (bands at 122 k-points) to 6.0 min (bands at 320 k-points) on 16 vCPUs (AMD EPYC), summing to 36 min.", "BoltzTraP2, band interpolation and Boltzmann transport, 3 runs (26 atoms, 8 bands): from 3 s (122 irreducible k-points) to 5 s (866 irreducible k-points) on 4 vCPUs (AMD EPYC), summing to 11 s.", "Together these used 9.6 vCPU-hours."]}}